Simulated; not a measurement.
{"formula": "Sr2SnS3F2", "space_group": "Pnma", "property": "the gap in a hybrid made for molecules, with unscreened exchange at long range", "method": {"name": "a long-range corrected hybrid, starting from the crystal as relaxed in r²SCAN", "program": "dft", "settings": {"hybrid": "CAM-B3LYP"}, "run_in": "CAM-B3LYP", "as_run": ["The DFT code calculated the crystal as relaxed in r²SCAN, with no atom moved, in CAM-B3LYP, which has 19% exact exchange at short range and 65% at long range, with parameters fitted to molecules."], "in_general": "CAM-B3LYP (Yanai et al., 2004) and LC-ωPBE (Vydrov and Scuseria, 2006) lack a crystal's screening. Spin–orbit coupling and zero-point motion are left out. Allowing for those, in our tests CAM-B3LYP's gaps were 1 to 3 eV too wide in semiconductors and main-group oxides, and LC-ωPBE's 4 to 5, reaching 5 and 7 with partly filled d shells. CAM-B3LYP was within about 1 eV in alkali halides and alkaline-earth fluorides. The DFT code gives the levels and the moments. Our own scripts find the band edges, taking levels between the k-mesh's points from a like hybrid of shorter range."}, "notes": ["The DFT code calculated the crystal as relaxed in r²SCAN, with no atom moved, in CAM-B3LYP, which has 19% exact exchange at short range and 65% at long range, with parameters fitted to molecules."], "structure": {"cell": {"a": 5.967, "b": 18.898, "c": 5.975}, "sites": [["Sr", "8d", 0.2469, 0.073, -0.0024], ["Sn", "4c", 0.343, 0.25, 0.5727], ["S", "4c", 0.2511, 0.25, -0.0238], ["S", "8d", 0.2571, 0.6326, -0.0137], ["F", "8d", 0.0008, 0.4997, 0.2525]], "relaxed_in": "r²SCAN", "starting_structure": "a measured one from the Crystallography Open Database"}, "values": {"band_gap_by_CAM-B3LYP_in_eV": 6.03}, "notes_on_the_results": {"notes": ["Band gap (CAM-B3LYP): 6.03 eV, direct, at Γ. r²SCAN's own gap is 2.53 eV, and direct."]}, "run_times": {"this_calculation": ["CAM-B3LYP single point (32 atoms, 18 k-points): 2.4 min on 32 vCPUs (AMD EPYC).", "The DFT code, double-range-separated hybrid single point with band energies (32 atoms, 18 k-points, bands at 6 k-points): 3.4 min on 32 vCPUs (AMD EPYC).", "Together these used 3.1 vCPU-hours."]}}